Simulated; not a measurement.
{"formula": "PuSI", "space_group": "Pmmn", "property": "refractive index and optical absorption", "method": {"name": "r²SCAN+rVV10 by independent particles, moved to HSE06's gap, without excitons, local fields, phonons or spin–orbit coupling", "program": "dft", "known_error": "We have no test on magnets, and in our tests on 54 other crystals with direct gaps over 1.2 eV, it missed the refractive index measured below the gap by 3% on average."}, "notes": ["Spin–orbit coupling, which is left out, splits a partly filled f shell, and may change the gap and this spectrum markedly.", "The onsets share the error of HSE06's gap. We have no test on such magnets, and in our tests on four magnetic dioxides of actinides HSE06 missed the measured gap by 0.3 eV on average.", "The remaining notes are on the crystal's structure and ground state.", "A partly filled 5f shell has several states in r²SCAN, and a calculation can end in one that is up to 0.1 eV per atom above the lowest, with another gap and another ranking of the magnetic orders.", "r²SCAN puts the filled 5f levels of plutonium too high and the empty ones too low, so the real gap may be much wider than r²SCAN's.", "The ground state's two gaps alone don't show whether spin–orbit coupling has inverted the bands.", "r²SCAN+rVV10 can choose the wrong magnetic order, or give one to a crystal that really has none."], "caution": "Some of these results are doubtful; see the notes after them.", "values": {"refractive_index_at_long_wavelengths": 2.25, "electronic_permittivity": 5.06, "refractive_index_at_589_nm": 2.54, "refractive_index_at_589_nm_by_polarisation": {"along a": 2.55, "along b": 2.78, "along c": 2.27}, "birefringence_at_long_wavelengths": 0.216, "birefringence_at_589_nm": 0.503, "abbe_number": null, "onset_of_direct_absorption_at_1_per_μm_eV": 2.35, "onset_above_band_gap_eV": 0.69, "onset_of_direct_absorption_at_10_per_μm_eV": 2.41, "direct_absorption_at_589_nm_per_μm": 0.023, "efficiency_of_an_ideal_solar_cell_0.5_μm_thick_by_direct_absorption_percent": 10.6}, "structure": {"origin_choice": 2, "cell": {"a": 4.401, "b": 5.417, "c": 9.02}, "sites": [["Pu", "2a", 0.25, 0.25, 0.1259], ["S", "2b", 0.25, 0.75, 0.0664], ["I", "2b", 0.25, 0.75, 0.6307]], "relaxed_in": "r²SCAN+rVV10", "starting_structure": "a calculated one, made by putting other elements into a structure from the Materials Project or the Crystallography Open Database and relaxing it with the learned potential PET-OMat"}, "ground_state": {"method": "r²SCAN+rVV10", "program": "dft", "energy_above_hull_meV_per_atom": 42, "magnetic_order": "ferromagnetic", "kind_of_order_is_decided_in_this_method": false}, "notes_on_the_results": {"notes": ["Every transition is moved up by 1.74 eV, which makes the least direct gap 1.90 eV, as in HSE06. The band gap in HSE06 is 1.66 eV, and without phonons nothing is absorbed between the two.", "The transition across r²SCAN+rVV10's least direct gap, at Γ, is forbidden or nearly so: its Kane energy 2|p|²/m is under 0.01 eV. The first transition at that point whose mean Kane energy is 1 eV or more lies 1.34 eV higher.", "Direct absorption that is under 1 per μm, but can still matter in a thick piece, begins at the least direct gap of 1.90 eV.", "The polarisations' onsets lie close together: their spread, from where one reaches 1 per μm to where all do, is 0.03 eV.", "Up to 9 eV, the mean ε₂, smoothed by 0.1 eV, has peaks of 3.8 at 2.6 eV, 3.2 at 4.5 eV, 5.0 at 7.0 eV and 5.1 at 8.0 eV.", "Light of 589 nm lies above the direct gap, so the index there is the real part of a complex one, which we haven't tested and which can change fast with the wavelength. The mean index rises by 0.0881 from 656 to 486 nm, for an Abbe number of 17.5, which doesn't count, since the crystal absorbs at or near those wavelengths.", "Sunlight (AM1.5G) offers 23.6 mA/cm² above the band gap of 1.66 eV, of which a film 500 nm thick on a mirror, with no reflection at its front, absorbs 8.6 by direct transitions. With only the radiative loss of a perfect absorber with that gap, a film's efficiency would be 10.6%. That is as uncertain as the absorption near the edge.", "The shift exceeds the gap that it corrects, so the strength of the absorption near the edge is uncertain. Where that absorption is strong, the index is uncertain too, even at long wavelengths. In a magnet one shift for all transitions is crude, and those within an ion's own shell, which colour many such crystals, are missing. Local fields would lower the index and the absorption most for light polarised perpendicular to its layers. In our tests on four layered semiconductors, that index less the one within the layers was 0.2 to 0.6 too high, so a large birefringence may be half the real one, and a small one many times too small or of the wrong sign. With Pu, spin–orbit coupling could lower the edge by anything from almost nothing to about 1.2 eV, and no value from this spectrum is corrected for that. If p, d or f levels of Pu and I form a band edge, spin–orbit coupling mixes them, which can brighten a weak or forbidden transition, though not one that parity forbids. r²SCAN+rVV10 misplaces the f levels of Pu, so the transitions from or to them are unreliable.", "The remaining notes are on the crystal's structure and ground state.", "The ground state's moments on plutonium are the spins alone, without the orbital moments that spin–orbit coupling brings. The real moments on plutonium, and their order, may be quite different, or they may vanish.", "The magnetic order is undecided, since the lowest states are too close to rank with confidence."]}, "run_times": {"this_property": ["HSE06 single point with band energies, 2 runs (6 atoms, 32 k-points, bands at 1 k-point, spin-polarised): 2.2 to 3.6 min each on 16 vCPUs (Intel Xeon).", "PBEsol+U single point, 2 runs (6 atoms, 18 k-points, spin-polarised): 16 to 22 s each on 4 vCPUs (Intel Xeon).", "PBEsol+U search for the lowest filling of the orbitals (6 atoms, 18 k-points, spin-polarised, light settings): 2.0 min on 4 vCPUs (Intel Xeon).", "r²SCAN+rVV10 single point with independent-particle optics, 2 runs (6 atoms, 192 k-points, spin-polarised): 2.7 min (1 k-point for the optics, 33 empty bands) and 18 min (62 empty bands, k·p interpolation between the k-points) on 4 vCPUs (Intel Xeon).", "Together these used 3.1 vCPU-hours."]}}